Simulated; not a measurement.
{"formula": "CrRuAs2", "space_group": "Pmn2_1", "property": "Mössbauer parameters", "of": {"nucleus": "99Ru"}, "method": {"name": "r²SCAN", "program": "dft", "known_error": "In our tests its isomer shifts missed 11 measured ones by 0.06 mm/s on average, of a range of 1.9."}, "notes": ["The parameters are for atoms at rest. Velocities are for the γ ray of 89.4 keV. The coupling is eQVzz, for the excited level's tabulated quadrupole moment Q of +231 mb (Stone, IAEA, INDC(NDS)-0833, 2021).", "The hyperfine field rests on the calculated magnetic order, leaves out its orbital and dipolar parts, which can be as large, and isn't given as a value. In our tests on two oxides, with parallel spins, it was 0.9 and 2.9 times the measured one.", "The isomer shift is against Ru metal, from the density at the nucleus by a straight line that is fitted to the measured shifts of 11 sites. Four of those are complex ions, which we calculated in salts of our own choice. We haven't compared this nucleus's calculated couplings with measured ones.", "The gradients are those of the magnetic state, whose order, uneven filling of the orbitals or slight distortion can give a site a gradient or an asymmetry that the structure's symmetry forbids.", "Where the asymmetry is near 1, the signs and Vzz's axis say little.", "The remaining notes are on the crystal's structure and ground state.", "r²SCAN puts the magnetic metals Cr, Fe and Co too low in energy beside many of their compounds, so one that has been made can seem unstable, most of all where that element is among its competing phases.", "r²SCAN can give a metal moments that are too large, or that the real one lacks, and can choose the wrong order."], "structure": {"cell": {"a": 3.615, "b": 5.579, "c": 6.176}, "sites": [["Cr", "2a", 0, 0.244, 0], ["Ru", "2a", 0, 0.7493, 0.0954], ["As", "2a", 0, 0.0602, 0.3801], ["As", "2a", 0, 0.5474, 0.7142]], "relaxed_in": "r²SCAN", "starting_structure": "a calculated one from the Open Quantum Materials Database"}, "values": {"sites": {"Ru": {"isomer_shift_mm_per_s": -0.53, "quadrupole_coupling_mm_per_s": 0.15, "Vzz_1e21_V_per_m2": 1.97, "asymmetry": 0.99, "contact_hyperfine_field_T": null}}}, "ground_state": {"method": "r²SCAN", "program": "dft", "energy_above_hull_meV_per_atom": 29, "magnetic_order": "ferromagnetic"}, "notes_on_the_results": {"notes": ["At Ru the asymmetry is so near 1 that the quadrupole coupling and Vzz have no sign.", "At Ru the calculation gives a contact hyperfine field of −18.2 T, counted as positive along the crystal's net spin moment.", "By Löwdin's projections, Ru's d orbitals hold 7.46 electrons, and dxy + dx²−y² − (dxz + dyz)/2 − dz² is −0.05, with z along the axis of Vzz. These counts move charge from anions to cations, so they compare only between sites with like neighbours, and to about 0.03 electron. A positive imbalance makes Vzz more positive, but uneven p orbitals, which aren't counted, often outweigh it."]}, "run_times": {"this_property": ["r²SCAN single point with electric field gradients, 2 runs (8 atoms, spin-polarised): 82 s (1,456 k-points) and 2.5 min (3,168 k-points) on 16 vCPUs (AMD EPYC).", "r²SCAN single point (8 atoms, 672 k-points, spin-polarised): 51 s on 16 vCPUs (AMD EPYC).", "Together these used 76 vCPU-minutes."]}}